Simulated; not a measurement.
{"formula": "Ca4Mg3", "space_group": "P6/mmm", "property": "plasma frequency and Fermi velocity", "method": {"name": "r²SCAN", "program": "The DFT code and BoltzTraP2 26.3.1", "known_error": "In our tests on 28 metals, its plasma frequencies missed the measured ones by 13% in the median and were mostly too high, most of all in the magnets Fe and FeSn, at 1.7 and 2.6 times the measured."}, "notes": ["BoltzTraP2 interpolated the bands from 1190 irreducible k-points. The sums over the Fermi surface are at 300 K, without spin–orbit coupling. The plasma frequency is Drude's, unscreened. All electrons are taken to have one mean free path λ, which isn't calculated. Correlations that make electrons heavier are left out."], "caution": "The crystal's structure or ground state is in some doubt; see the notes after the results.", "structure": {"cell": {"a": 6.362, "c": 6.707}, "sites": [["Ca", "2c", "1/3", "2/3", 0], ["Ca", "2e", 0, 0, 0.2542], ["Mg", "3g", 0.5, 0, 0.5]], "relaxed_in": "r²SCAN", "starting_structure": "a calculated one from the Alexandria database"}, "values": {"plasma_frequency_eV": 4.64, "rms_fermi_velocity_1e5_m_per_s": 5.65, "resistivity_times_mean_free_path_1e-16_ohm_m2": 13.7, "lowest_plasma_frequency_eV": 4.52, "highest_plasma_frequency_eV": 4.7, "resistivity_times_mean_free_path_along_best_axis_1e-16_ohm_m2": 13.3, "resistivity_times_mean_free_path_along_worst_axis_1e-16_ohm_m2": 14.6}, "ground_state": {"method": "r²SCAN", "program": "dft", "energy_above_hull_meV_per_atom": 58, "magnetic_order": "none"}, "notes_on_the_results": {"notes": ["The plasma frequency is 4.70 eV in the ab plane and 4.52 along c, with a root mean square of 4.64. On their own k-mesh, these sums have 0.87 states per eV and atom at the Fermi level.", "The resistivity times λ is 13.3 × 10⁻¹⁶ Ω m² in the ab plane and 14.6 along c, with a harmonic mean of 13.7.", "The remaining notes are on the crystal's structure and ground state.", "Another structure of this formula, one from Alexandria in space group R-3, lies 23 meV per atom below the crystal."]}, "run_times": {"this_property": ["r²SCAN single point with band energies, 2 runs (7 atoms, 6×6×6 k-mesh): 13 s (bands at 96 k-points) and 17 s (bands at 40 k-points) on 4 vCPUs (Intel Xeon).", "r²SCAN single point with band energies, 7 runs (7 atoms, 6×6×6 k-mesh): from 7 s (bands at 320 k-points) to 18 s (bands at 1,190 k-points) on 16 vCPUs (Intel Xeon), summing to 67 s.", "BoltzTraP2, band interpolation and Boltzmann transport, 5 runs (7 atoms, 8 bands): from 5 s (40 irreducible k-points) to 15 s (1,190 irreducible k-points) on 4 vCPUs (AMD EPYC), summing to 37 s.", "Together these used 22 vCPU-minutes."]}}